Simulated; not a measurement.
{"formula": "Ba2CoPdO6", "space_group": "C2/m", "property": "Bader charges", "method": {"name": "r²SCAN+U (U = 2.3 eV on Co), with Bader's analysis of the density", "program": "our DFT code", "known_error": "In our tests on over 100 crystals, our DFT code's and VASP's mean charges of an element differed by 0.01 e in the median, and by about 0.3 e at most, in perchlorates, where our DFT code's match a calculation with all the electrons."}, "notes": ["Sites are numbered by element in the order of the structure's list, and are given only where an element's atoms differ by 0.05 e or more.", "A Bader charge is not an oxidation state: in a salt it's usually smaller, and in an alloy it also counts how the atoms share the space.", "Our own script averages the atoms' charges, and gives any maximum of the density on a bond between two like atoms of a non-metal or metalloid to those atoms.", "Electrons between the atoms, as in an electride, count as an atom's unless the density has a maximum there.", "The remaining notes are on the crystal's structure and ground state.", "r²SCAN+U can choose the wrong magnetic order, or give one to a crystal that really has none.", "With a U, an order of the d orbitals can distort a crystal far more than it really does."], "caution": "The crystal's structure or ground state is in some doubt; see the notes after the results.", "values": {"mean_charges_e": {"Ba": 1.62, "Co": 1.68, "Pd": 1.48, "O": -1.07}, "charges_of_unlike_sites_e": {"Co1": 1.75, "Co2": 1.61, "O1": -1.1, "O2": -1.0, "O3": -1.12, "O4": -1.04}, "mean_basin_volumes_Å3": {"Ba": 22.0, "Co": 7.0, "Pd": 10.4, "O": 12.2}}, "structure": {"cell": {"a": 9.797, "b": 5.773, "c": 10.165, "beta": 110.43}, "sites": [["Ba", "4i", 0.1218, 0, 0.3747], ["Ba", "4i", 0.2924, 0, 0.8715], ["Co", "2a", 0, 0, 0], ["Co", "2d", 0, 0.5, 0.5], ["Pd", "4i", 0.408, 0, 0.233], ["O", "4i", 0.1971, 0, 0.1127], ["O", "4i", 0.3943, 0, 0.6193], ["O", "8j", 0.0415, 0.2505, 0.8759], ["O", "8j", 0.1199, 0.2783, 0.6264]], "relaxed_in": "r²SCAN+U (U = 2.3 eV on Co)", "starting_structure": "a calculated one from the Alexandria database"}, "ground_state": {"method": "r²SCAN+U", "program": "our DFT code", "energy_above_hull_meV_per_atom": 50, "magnetic_order": "ferrimagnetic", "kind_of_order_is_decided_in_this_method": false}, "notes_on_the_results": {"notes": ["The remaining notes are on the crystal's structure and ground state.", "The crystal's relaxation began in space group R-3m with 20 atoms in the primitive cell, and didn't keep that symmetry.", "The magnetic order is undecided, since the lowest states are too close to rank with confidence.", "The crystal comes out as a metal with its U, which suits insulators: a U favours moments, and an order of charges or orbitals that would open a gap can be missed."]}, "run_times": {"this_property": ["Our DFT code, r²SCAN+U single point with Bader charges (20 atoms, 400 k-points, spin-polarised): 89 s on 16 vCPUs (AMD EPYC)."]}}